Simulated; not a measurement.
{"formula": "Hf4ZnAlC2", "space_group": "P-6m2", "property": "optical response and colour of a metal", "method": {"name": "r²SCAN", "program": "dft", "known_error": "In our tests on 21 metals, its reflectance near 633 nm missed the measured one by 4 percentage points in the median, but by 19 to 28 in copper, TiN and AuAl₂, and in an earlier test by 38 in VN."}, "notes": ["The spectrum is that of independent particles, without local fields or spin–orbit coupling. The free electrons' damping isn't calculated, but taken as 0.1 eV. The transitions between bands are smeared by 0.1 eV, and their lifetimes, which would smooth peaks and dips, are left out.", "A reflectance is a flat surface's at normal incidence, and the colour is that of its mirror reflection in daylight. They and ε are means over polarisations. The film is free-standing and has that mean ε, and the sunlight is AM1.5G. The sphere is far smaller than the wavelength, and a value for a range is a mean over photon energy. The dip is the lowest clear local minimum from 390 to 750 nm, and its place is only rough.", "The lowest plasmon is taken as the first energy at which ε₁ rises through zero with an ε₂ under 2, or under 5 if that zero is sharp. The strongest peak of energy loss can lie far higher. Over 8 eV ε₁ often grazes zero, so the plasmon can be many eV wide, and another zero could have counted. Its energy hasn't been tested against measurement."], "structure": {"cell": {"a": 3.26, "c": 14.278}, "sites": [["Hf", "2g", 0, 0, 0.3365], ["Hf", "2h", "1/3", "2/3", 0.1604], ["Zn", "1a", 0, 0, 0], ["Al", "1d", "1/3", "2/3", 0.5], ["C", "2i", "2/3", "1/3", 0.2483]], "relaxed_in": "r²SCAN", "starting_structure": "a calculated one from the Open Quantum Materials Database"}, "values": {"unscreened_plasma_energy_of_free_electrons_eV": 4.16, "least_unscreened_plasma_energy_over_polarisations_eV": 1.88, "polarisation_of_plasmon_and_onset": "across c", "lowest_plasmon_eV": 17.44, "interband_onset_eV": null, "reflectance_percent": {"450 nm": 39, "550 nm": 39, "633 nm": 50, "650 nm": 52}, "permittivity_at_633_nm": {"ε1": -0.61, "ε2": 12}, "dip_in_reflectance": {"wavelength_nm": 490, "reflectance_percent": 37}, "interband_ε2": {"0.5 eV": 28, "0.75 eV": 28, "1 eV": 25, "1.25 eV": 27, "1.5 eV": 19, "2 eV": 11, "3 eV": 11, "5 eV": 7.7}, "plasmonic_quality_−ε1/ε2_at_633_nm": 0.05, "colour_CIELAB": {"L*": 70, "a*": 8, "b*": 3, "C*": 8}, "sunlight_absorbed_by_an_opaque_piece_percent": 47, "daylight_through_a_10_nm_film_percent": 40, "width_of_hyperbolic_range_eV": 0.0, "absorption_of_a_small_sphere_in_water_um2_per_um3": {"400 to 700 nm": 18, "700 to 1350 nm": 6.3}, "mean_interband_ε2_from_800_to_2500_nm": 26}, "ground_state": {"method": "r²SCAN", "program": "dft", "energy_above_hull_meV_per_atom": 68, "magnetic_order": "none"}, "notes_on_the_results": {"notes": ["The free electrons' plasma energy is 4.16 eV (4.9 across c and 1.9 along c). The plasmon is given for light polarised across c, where the crystal conducts best. That polarisation's ε₁ first rises through zero at 2.13 eV, but with an ε₂ of 8.0 that is too damped to count as a plasmon. The lowest zero that is sharp, or has little loss, is the plasmon at 17.44 eV.", "Up to 8 eV, the mean ε₂ of the transitions between bands has local peaks of 12 at 3.3 eV and 8.7 at 6.0 eV. For light polarised across c, the ε₂ of the transitions between bands is already over 1 at 0.3 eV, the lowest energy that is looked at, so no onset is given. A clear window, in which it stays under 1 just above the plasmon, is looked for only where the plasmon lies under 5 eV.", "At 633 nm, by axis, ε is −3.8 + 9.3i across c and 5.8 + 16i along c. Depending on the polarisation, it reflects 52% across c and 46% along c, a contrast of 6 points.", "Between 0.5 and 5 eV, a small sphere of it in water absorbs with its most prominent peak at 2.08 eV, where its cross-section for each volume is 21 μm² per μm³ and ε is −1.1 + 8.1i for the polarisation that absorbs most. By 5 eV that cross-section has risen further, to 52. The sphere's plasmon needs ε₁ near −3.5 and a small ε₂.", "From 0.3 eV, the lowest energy that is looked at, to 2.13 eV, ε₁ is negative for one polarisation and positive for another, and that is the widest of several such stretches. But to count as hyperbolic it has to be larger in size than ε₂ in both, and no such range is 0.05 eV wide. Within that stretch it comes nearest at 0.76 eV, where ε is −21 + 33i across c and 15 + 29i along c."]}, "run_times": {"this_property": ["r²SCAN single point with independent-particle optics (8 atoms, 507 k-points, 125 bands, k·p interpolation between the k-points): 71 s on 4 vCPUs (AMD EPYC)."]}}